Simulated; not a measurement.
{"formula": "Ba4TiP4", "space_group": "P-43n", "property": "piezoelectric response", "method": {"name": "r²SCAN+rVV10, from the Berry phases and stresses of strained cells, the Born charges and the vibrations at Γ, at 0 K, with the response to a field in r²SCAN", "program": "dft", "known_error": "In our tests of r²SCAN on three crystals like wurtzite, d₃₃ was 2 to 20% from the measured one, and a soft crystal's coefficients, or those whose electrons' and atoms' parts largely cancel, can be much further off."}, "notes": ["The coefficients are the independent ones of one domain, in Voigt's notation, with x along a and y in the plane of a and b. e is for a held strain, and d for a free crystal. Both change sign in the inverted crystal.", "The remaining notes are on the crystal's structure and ground state.", "The gap in r²SCAN+rVV10 is typically 20 to 30% too narrow, by our tests."], "structure": {"cell": {"a": 13.169}, "sites": [["Ba", "8e", 0.1493, 0.1493, 0.1493], ["Ba", "24i", 0.0911, 0.3508, 0.8634], ["Ti", "2a", 0, 0, 0], ["Ti", "6c", 0.25, 0.5, 0], ["P", "8e", 0.3952, 0.3952, 0.3952], ["P", "24i", 0.1039, 0.3501, 0.6109]], "relaxed_in": "r²SCAN+rVV10", "starting_structure": "a measured one from the Crystallography Open Database"}, "values": {"largest_longitudinal_e_C_per_m2": 0.14, "largest_longitudinal_d_pC_per_N": 4.3, "largest_shear_d_pC_per_N": 7.5, "size_of_hydrostatic_d_pC_per_N": 0.0, "largest_longitudinal_g_mV_m_per_N": 26.9, "largest_thickness_coupling_k2_percent": 0.2, "largest_shear_thickness_coupling_k2_percent": 0.6, "largest_clamped_film_e31f_C_per_m2": 0.17, "largest_harvesting_figure_GPa": 0.18, "e_C_per_m2": {"e14": 0.12}, "d_pC_per_N": {"d14": 7.5}, "elastic_constants_GPa": {"C11": 81.3, "C12": 27.5, "C44": 16.3}}, "ground_state": {"method": "r²SCAN+rVV10", "program": "dft", "energy_above_hull_meV_per_atom": 0, "magnetic_order": "none"}, "notes_on_the_results": {"notes": ["The longitudinal e is largest in size along [111], at +0.14 C/m². Of that, −0.16 comes from the electrons with the atoms held, and +0.30 from the atoms' shifts, to which the vibration at 136 cm⁻¹ (53% P, 29% Ba and 18% Ti, by kinetic energy) gives +0.25.", "A plate's most nearly longitudinal thickness vibration has a coupling k² of up to 0.2%, with the plate's normal along [111]. Along it, the static permittivity with the cell held is 18.1, and the stiffness against stretching is 67 GPa. A shear thickness vibration's k² is up to 0.6%, with the normal along [110]. Its motion is along (x, y, z) = (0.00, 0.00, 1.00), with an e of 0.12 C/m² in size and a stiffness at zero field of 16.3 GPa. The static permittivity along that normal is 18.1.", "In a film that its substrate holds in the plane, the transverse coefficient e₃₁,f, which is the charge on its faces for a stretch in the plane, is up to 0.17 C/m² in size, with the film's normal along (x, y, z) = (0.42, 0.42, 0.81). With that normal, e₃₁,f is −0.17 C/m² for a stretch along (x, y, z) = (0.71, −0.71, 0.00), against −0.06 for one across that. Of the −0.17, +0.19 comes from the electrons with the atoms held, and −0.36 from the atoms' shifts, to which the vibration at 136 cm⁻¹ (53% P, 29% Ba and 18% Ti, by kinetic energy) gives −0.30. The harvesting figure e₃₁,f²/ε is up to 0.18 GPa, with the normal along (x, y, z) = (0.42, 0.42, 0.81), where the film's relative permittivity is 18.2.", "In size, the largest longitudinal d is 4.3 pC/N, along [111]. The largest voltage coefficient g of a plate with electrodes on its faces, which is d over the free crystal's permittivity, both along its normal, is 26.9 mV m/N, along [111]. The largest shear coefficient of any cut is 7.5 pC/N in size, with the field along [001], and the shear in the plane normal to the field. The crystal isn't polar, so an equal pressure on all sides gives no polarisation."]}, "run_times": {"this_property": ["r²SCAN+rVV10 finite-difference Γ-point phonons with their ground state (72 atoms, 3×3×3 k-mesh): 43 min on 16 vCPUs (Intel Xeon).", "r²SCAN DFPT permittivity and Born charges with their ground state (72 atoms, 3×3×3 k-mesh, further k-points of its own for the field's response): 2.8 min on 16 vCPUs (Intel Xeon).", "r²SCAN+rVV10 single point with Berry-phase polarisation, 3 runs (72 atoms, 3×3×3 k-mesh): 29 s to 2.4 min each on 16 vCPUs, summing to 4.2 min.", "Together these used 13 vCPU-hours."]}}